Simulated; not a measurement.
{"step": "Rh(acac)(cod)* → Rh(CH3C(O)CHC(CH2)O)(cod)* + H*", "covered_by": "H*, 20 in the cell, or 11.2 a nm²", "abbreviations": {"acac": "acetylacetonate, C5H7O2", "cod": "1,5-cyclooctadiene, C8H12"}, "face": "Rh(211)", "about": "Part of a network of reactions for the thermal atomic layer deposition of Rh on itself. The slab was cut from the crystal at rev-vdW-DF2's lattice (a = 3.811 Å), and is 8.4 Å thick, with its lowest 50% of atoms held. It has (111) terraces three atoms wide, between (100) steps. In rev-vdW-DF2's tests of this slab with Cl, CO and an adatom, a finer k-mesh than the energies' moved an energy of adsorption by up to 0.02 eV (1.3%), a wider cell (where the site was the same) by 0.006 eV (0.4%), and more held layers by 0.03 eV (1.7%), where the percentages are of those energies' mean size. The clean slab has no moment in rev-vdW-DF2, but r²SCAN+rVV10 has a magnetic state that is 2 meV an atom lower, which isn't used.", "method": "Plane-wave PAW DFT in our DFT code. rev-vdW-DF2 made the structures and vibrations, from starts that learned potentials proposed, and r²SCAN+rVV10, optB88-vdW and RPBE are single points on those structures. optB88-vdW is close kin to rev-vdW-DF2, so their agreement shows little. RPBE has no dispersion, so it binds large fragments too weakly, to the slab and to each other. A star marks what is adsorbed. Energies are electronic, with no zero-point energy unless they say so. PET-MAD ran with D3 dispersion. The slab is Rh120, with its lowest 60 atoms held, in a cell of 1.78 nm² by 27.5 Å, with a dipole correction. Its k-mesh is 2×2 shifted for structures and 2×2 shifted for energies, which are extrapolated from a Gaussian smearing of 0.2 eV. Each energy had a search for lower electronic states. rev-vdW-DF2's also tested for a magnet, and the other methods have spin only where it found one. In a bond or a structure the slab's atoms are marked (s) and the layer's (l), and z is from the slab's highest atom under the layer alone. Atoms count as bonded within 1.22 times the sum of their covalent radii plus 0.1 Å, and hollows of different stacking aren't told apart. Wavenumbers are with the slab held still, so by the reduced mass the stretch of a bond to one of its atoms is too low, by up to about half where that atom is much the lighter. The layer is held still too, so the stretch of a heavy atom's bond to one of its light atoms can be several times too low. The layer's copies are spectators, and whatever the equation names is added to them. Every structure has that same count, which stay whole on the slab but are arranged anew, and its energy is taken against the layer alone, as its own search arranged it, which needn't be the lowest way. What is added can squeeze the spectators into the rest of a small cell, which can cost more than on a wide face at this coverage. Only a metal atom that is added, bare or in a complex, may bond to spectators, and not if one of its ligands is their like. Any other bond to one counts as another species, and so as another step. Whether such a layer would form, or last at a process's temperature, isn't tested here. Each reactant and product is at its lowest found, in a cell of its own with the whole layer. But Rh(acac)(cod)* was sought by landing the free molecule, so a lower form may lie behind a barrier. A path may pass through such a form, and the values still count from the given one.", "the_layer_alone_in_rev-vdW-DF2": {"copies_by_their_bonds": {"H to 2 Rh": 10, "H to 3 Rh": 10}}, "search": "The learned potential PET-MAD began 18 scans and 40 guesses with the bonds half made, tried tops in 112 further arrangements of the spectators, and refined the lowest. A further search put DFT's top on the clean face among the spectators. DFT tried only the lowest few paths, and a lower one may exist. Moves between sites, of the spectators too, are taken to be faster than the step.", "known_errors": ["Against 15 barriers of small molecules on Ru, Rh, Ir and NiAl, derived from measurements (three are those of functionals that match molecular beams, one of them RPBE), the mean absolute error was 0.41 eV (46% of the mean size) in rev-vdW-DF2, 0.50 (55%) in r²SCAN+rVV10, 0.35 (39%) in optB88-vdW and 0.16 (18%) in RPBE. On average rev-vdW-DF2 put the 7 from the gas 0.56 eV (77%) too low, the 5 splittings on the surface 0.29 eV (31%) too low and the 3 recombinations 0.28 eV (22%) too high. In rev-vdW-DF2, 29 differences between them of over 0.2 eV (0.87 on average) were 58% off, and 86% had the right sign. So rev-vdW-DF2 missed our pass mark (0.2 eV and 25%, with differences under 50% off and 85% right in sign). RPBE met it. Trends between faces are barely tested. No measured case had a halogen, a precursor or a large ligand, or was on Mo or a silicide.", "In all 26 whole reactions that were checked against tabulated enthalpies (of metal halides, carbonyls and RuO₄), all four methods put the way from the gaseous precursor to the film too far uphill, by a mean 1.6 to 1.9 eV a molecule (47% to 57% of the mean size). Their spread doesn't show this error, and how it's shared among the steps is unknown.", "That check is of clean faces. Among spectators only two values were checked, water's binding among O on Ru and CO's barrier to burning among O on Rh (with 0.44 of a layer, against the measured 0.5), and the mean absolute error was 0.18 eV (20% of the mean size) in rev-vdW-DF2, 0.33 (37%) in r²SCAN+rVV10, 0.18 (21%) in optB88-vdW and 0.27 (30%) in RPBE. These are too few for a pass.", "A lower arrangement may exist. A fragment that is no step's reactant has seldom had such a start.", "Of 161 random states and tops on covered faces, a search twice as long from another seed found one lower by over 0.1 eV for 29 (18%), by 1.12 eV at most, and only a higher one for 25. It found one for 1 of the 2 that had none.", "In 14 random cases with no spin in the narrower cells, VASP's r²SCAN+rVV10 gave the saddles' heights over their two ends within 0.008 eV of this program's on average (1.0% of their mean size), and 0.04 eV at worst."], "outcome": "The top is a saddle that was converged on DFT's forces, with a negative curvature along its mode. DFT relaxations from its two sides gave the structures before and after it. Those could stop at 0.05 eV/Å, so either may be a shelf and no true minimum.", "top_above_the_reactants_eV": {"covered": {"rev-vdW-DF2": 0.56, "r²SCAN+rVV10": 0.6, "optB88-vdW": 0.42, "RPBE": 0.24, "range": "0.36 eV, 79% of their mean size (0.18 eV without RPBE)"}, "clean": {"rev-vdW-DF2": 0.39, "r²SCAN+rVV10": 0.38, "optB88-vdW": 0.5, "RPBE": 0.58}}, "top_above_the_free_molecule_eV": {"covered": {"rev-vdW-DF2": -1.67, "r²SCAN+rVV10": -2.47, "optB88-vdW": -1.64, "RPBE": 1.62, "range": "4.09 eV, 221% of their mean size (0.83 eV without RPBE)", "signs": "differ, but only by RPBE's"}, "clean": {"rev-vdW-DF2": -3.12, "r²SCAN+rVV10": -3.87, "optB88-vdW": -2.96, "RPBE": 0.42}}, "rise_of_the_top_from_the_clean_face_eV": {"rev-vdW-DF2": 1.45, "r²SCAN+rVV10": 1.41, "optB88-vdW": 1.32, "RPBE": 1.19, "range": "0.26 eV, 19% of their mean size (0.13 eV without RPBE)", "signs": "agree"}, "rates": {"about": "By transition-state theory, at kT/h over the highest in free energy of the top and the two sides, with no tunnelling, diffusion or count of equivalent paths. Where two fragments meet, a constant is per site, and is to be multiplied by both coverages. The adsorbate's atoms vibrate harmonically on a rigid slab, with imaginary modes and those under 50 cm⁻¹ raised to that, which understates the entropy of what is loosely bound. They leave out the layer's own vibrations and the entropy of its arrangements. The products apart have no energy here, so no rise to them is counted.", "°C": [200, 300, 400], "forward": {"rev-vdW-DF2_zero_point_change_to_the_top_eV": -0.04, "rev-vdW-DF2_prefactor_over_the_top_at_300_°C_per_s": "5.6e+12", "log10_rate_constant_per_s": {"rev-vdW-DF2": [7.2, 8.2, 8.9], "r²SCAN+rVV10": [6.8, 7.8, 8.6], "optB88-vdW": [8.7, 9.4, 9.9], "RPBE": [10.6, 11.0, 11.2], "range": [3.8, 3.2, 2.6], "range_without_RPBE": [1.9, 1.6, 1.3]}}, "from_the_gas": {"about": "Of an ideal gas that is trapped at every collision, and then either leaves or takes this step, on 15 sites a nm². It assumes a free way to where the path begins, which may be a ready hole in the layer, so the real chance may be orders of magnitude lower.", "collisions_per_site_and_s_at_10_Pa": [4600.0, 4200.0, 3800.0], "log10_chance_per_collision_if_the_way_in_is_free": {"rev-vdW-DF2": [0.0, 0.0, 0.0], "r²SCAN+rVV10": [0.0, 0.0, 0.0], "optB88-vdW": [0.0, 0.0, 0.0], "RPBE": [-23.4, -20.6, -18.5], "range": [23.4, 20.6, 18.5], "range_without_RPBE": [0.0, 0.0, 0.0]}}}, "in_rev-vdW-DF2": {"apart": {"Rh(acac)(cod)*": "Rh to 5 Rh; C to 1 Rh (×3); O to 1 Rh (×2); C to 2 Rh; H to 1 Rh", "H*": "H to 2 Rh"}, "along_the_path": {"before": {"eV_against_the_top_on_the_structures_mesh": -0.56, "parting_C2–H5_Å": 1.1, "bonded": "Rh to 2 Rh; O to 1 Rh (×2); C to 1 Rh (×2)"}, "top": {"eV_against_the_top_on_the_structures_mesh": 0.0, "parting_C2–H5_Å": 1.46, "bonded": "Rh to 1 Rh; C to 1 Rh (×3); H to 1 Rh; O to 1 Rh (×2)"}, "after": {"eV_against_the_top_on_the_structures_mesh": -0.52, "parting_C2–H5_Å": 2.34, "bonded": "Rh to 2 Rh; C to 1 Rh (×3); H to 3 Rh; O to 1 Rh (×2)"}}, "at_the_top": {"bonds_to_the_slab_Å": {"Rh1–Rh(s)": [3.0], "C2–Rh(s)": [2.29], "H5–Rh(s)": [1.68], "O7–Rh(s)": [2.13], "C8–Rh(s)": [2.15], "C10–Rh(s)": [2.24], "O15–Rh(s)": [2.12]}, "own_bonds_Å": {"C2–C6": 1.46, "Rh1–O7": 2.16, "C6–O7": 1.33, "C6–C8": 1.45, "C8–C10": 1.44, "C10–C11": 1.51, "Rh1–O15": 2.09, "C10–O15": 1.35, "Rh1–C16": 2.11, "Rh1–C18": 2.12, "C16–C18": 1.42, "C18–C20": 1.51, "C20–C23": 1.54, "Rh1–C26": 2.17, "C23–C26": 1.52, "Rh1–C28": 2.12, "C26–C28": 1.41, "C28–C30": 1.51, "C16–C33": 1.52, "C30–C33": 1.54}, "bader_charge_e": -0.09, "bader_charges_e": {"Rh1": 0.61, "C2": -0.1, "C6": 0.62, "O7": -1.06, "C8": -0.09, "C10": 0.54, "C11": 0.04, "O15": -1.03, "C16": -0.07, "C18": -0.07, "C20": 0.04, "C23": 0.05, "C26": -0.09, "C28": -0.07, "C30": 0.06, "C33": 0.05}, "work_function_eV": {"the_layer_alone": 5.7, "with_it": 4.44}, "wavenumbers_cm-1": "888i 41 44 59 72 77 88 118 160 168 171 189 211 234 239 248 263 286 310 328 352 369 375 381 395 400 416 452 479 500 510 538 559 603 659 672 685 769 786 813 821 823 854 858 864 879 883 899 949 963 971 986 988 998 1004 1048 1054 1075 1078 1121 1141 1159 1169 1197 1215 1222 1227 1270 1277 1284 1302 1312 1318 1346 1355 1357 1401 1412 1413 1420 1421 1434 1440 1445 1458 1473 1656 2892 2902 2923 2933 2952 2956 2959 2974 2976 2990 2993 2996 3006 3013 3021 3039 3057 3077", "to_the_nearest_spectators_Å": ["H3–H(l) 2.24", "H27–H(l) 2.29", "H27–H(l) 2.32"], "structure_Å": "Rh1 0.00 0.00 2.27; C2 -0.40 -4.25 1.56; H3 -1.47 -4.12 1.76; H4 0.04 -5.07 2.13; H5 -0.85 -4.88 0.32; C6 0.31 -2.98 1.59; O7 -0.42 -1.90 1.33; C8 1.69 -2.91 2.03; H9 2.09 -3.83 2.47; C10 2.51 -1.74 2.13; C11 3.87 -1.81 2.79; H12 3.77 -1.50 3.84; H13 4.56 -1.11 2.30; H14 4.29 -2.82 2.74; O15 2.02 -0.48 2.07; C16 0.41 0.72 4.21; H17 1.32 0.19 4.51; C18 0.56 1.78 3.28; H19 1.58 2.03 2.96; C20 -0.45 2.90 3.15; H21 -0.15 3.53 2.30; H22 -0.40 3.56 4.04; C23 -1.89 2.39 2.92; H24 -2.47 2.39 3.86; H25 -2.41 3.07 2.23; C26 -1.92 1.00 2.32; H27 -2.34 0.94 1.31; C28 -1.95 -0.20 3.06; H29 -2.39 -1.07 2.56; C30 -1.87 -0.30 4.57; H31 -1.65 -1.35 4.82; H32 -2.86 -0.07 5.02; C33 -0.78 0.61 5.16; H34 -0.43 0.20 6.12; H35 -1.17 1.61 5.37; Rh(s) 1.98 0.04 0.02; Rh(s) 0.49 -4.37 -0.55; Rh(s) 0.02 -1.72 -0.75; Rh(s) 2.52 -2.62 0.06; H(l) -3.32 -5.19 1.05; H(l) -2.82 -1.00 0.19; H(l) -4.49 0.09 1.09"}}, "notes": ["The two faces' tops are bound in unlike ways, so their difference includes a change of path.", "In RPBE the reactant lies above the free molecule at this structure, so barriers and rates from that state mean little there."], "doubts": ["The barrier to getting through the layer from the gas has no estimate here, and may be what limits this step."], "run_times": ["a search for a fragment's layers with the learned potential PET-MAD (162 atoms): 3,652 s on 16 vCPUs (AMD EPYC).", "anneals by molecular dynamics, and relaxations with a learned potential, and not DFT (140 atoms): 106 s on one shared H100.", "relaxations with a learned potential, and not DFT (140 atoms): 1 s on one shared H100.", "rev-vdW-DF2 relaxation of a slab in our DFT code, 4 runs (140 atoms): 114 to 231 s each on 16 vCPUs (AMD EPYC).", "rev-vdW-DF2 single point on a slab in our DFT code, with a search for lower electronic states, 4 runs (140 to 175 atoms): 77 to 1,601 s each on 16 vCPUs (AMD EPYC, Intel Xeon).", "a search for a fragment's poses with the learned potential PET-MAD (155 atoms): 2,779 s on 16 vCPUs (AMD EPYC).", "a search for a step's saddles with the learned potential PET-MAD, 3 runs (155 to 175 atoms): 1,033 to 4,970 s each on 16 vCPUs (Intel Xeon).", "a search for a fragment's poses among spectators with the learned potential PET-MAD (175 atoms): 2,094 s on 16 vCPUs (AMD EPYC).", "rev-vdW-DF2 search for a saddle and its ends in our DFT code, with the learned potential PET-MAD choosing the steps (175 atoms): 6,802 s on 16 vCPUs (Intel Xeon).", "r²SCAN+rVV10 single point on a slab in our DFT code, with a search for lower electronic states, 2 runs (140 to 175 atoms): 224 to 376 s each on 16 vCPUs (AMD EPYC).", "optB88-vdW single point on a slab in our DFT code, with a search for lower electronic states, 2 runs (140 to 175 atoms): 86 to 154 s each on 16 vCPUs (AMD EPYC, Intel Xeon).", "RPBE single point on a slab in our DFT code, with a search for lower electronic states, 2 runs (140 to 175 atoms): 63 to 108 s each on 16 vCPUs (AMD EPYC, Intel Xeon).", "rev-vdW-DF2 force constants of an adsorbate by finite differences in our DFT code, 6 runs (175 atoms): 1,516 to 3,680 s each on 16 vCPUs (AMD EPYC, Intel Xeon)."]}